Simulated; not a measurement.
{"formula": "BaSrPdGa", "space_group": "R3m", "property": "magnetic moments under pressure", "method": {"name": "r²SCAN+rVV10, from cells of slightly less and more volume with the shape and atoms relaxed, at 0 K", "program": "dft", "known_error": "In our tests of r²SCAN on three strongly magnetic metals, the net moment's fall with pressure was within 12% of the measured one in two of them, but three times too small in YFe₂, and in 29 crystals whose d ln m/d ln V was 1 or more, another meta-GGA found no magnetic order in half, and typically differed by a factor of two in the rest."}, "notes": ["Its molecules, chains or layers are only weakly bound to one another, so the modulus, and any slope per GPa, is rough."], "caution": "The crystal's structure or ground state is in some doubt; see the notes after the results.", "structure": {"cell": {"a": 4.468, "c": 24.705}, "sites": [["Ba", "3a", 0, 0, 0], ["Sr", "3a", 0, 0, 0.1687], ["Pd", "3a", 0, 0, 0.4204], ["Ga", "3a", 0, 0, 0.7554]], "relaxed_in": "r²SCAN+rVV10", "starting_structure": "a calculated one from the Alexandria database"}, "values": {"log_moment_slope_with_log_volume": -3.93, "hydrostatic_bulk_modulus_GPa": 17.2}, "ground_state": {"method": "r²SCAN+rVV10", "program": "dft", "energy_above_hull_meV_per_atom": 35, "magnetic_order": "ferromagnetic", "kind_of_order_is_decided_in_this_method": false}, "notes_on_the_results": {"notes": ["With 2% less and more volume (steps of 0.02 in ln V), and the shape and atoms relaxed, in the same magnetic order, the pressure changes by +0.35 and −0.33 GPa, which is a bulk modulus of 17.2 GPa. Each 1% of volume changes a by 0.14% and c by 0.73%.", "The integral of the spin density's size, which is 0.18 μB per atom, changes by +8.52% when squeezed and by −7.19% when stretched, so d ln m/d ln V is −3.93. The net moment changes by −0.069 and +0.051 μB per formula unit.", "The remaining notes are on the crystal's structure and ground state.", "The magnetic order is undecided, since no order with opposed spins was tried. DFT often gives a metal weak moments that the real one lacks, so this one's may not be real."]}, "run_times": {"this_property": ["r²SCAN+rVV10 relaxation in a fixed cell, 7 runs (4 atoms, 1,728 k-points, spin-polarised): from 28 s to 2.4 min (both of those: 1 step) on 16 vCPUs, summing to 8.6 min."]}}